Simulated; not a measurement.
{"formula": "MgB", "space_group": "R-3m", "property": "surface energy and work function", "of": {"face": "(0 0 0 1)", "termination": "Mg, with 2 B at 1.66 Å beneath it as cut"}, "method": {"name": "r²SCAN on a slab", "program": "dft", "known_error": "In our r²SCAN tests, work functions were 0.2 eV too low on average and up to 0.7 (37 faces of 16 crystals), and five elements' mean surface energies within 21% of measurement; compounds' are untested."}, "notes": ["The surface stress is rough: in our test on one face of a metal, it went from 0.8 to 1.9 N/m with the mesh and the thickness.", "Layers, chains or molecules can stay where the learned potential left them, with forces under the limit, so the outer atoms' moves are unsure.", "The cut breaks no bond between nearest neighbours.", "The slab is bare and stoichiometric. A learned potential (PET-OMat) chose its cut and starting positions, from which r²SCAN relaxed it. A reconstruction may have been missed, and no other thickness was tried."], "structure": {"cell": {"a": 3.122, "c": 17.937}, "sites": [["Mg", "6c", 0, 0, 0.0925], ["B", "6c", 0, 0, 0.3331]], "relaxed_in": "r²SCAN", "starting_structure": "a calculated one from the Alexandria database", "slab": {"atoms": 12, "thickness_A": 17.9, "surface_cell": {"a": 3.12, "b": 3.12, "gamma": 120.0}}}, "values": {"surface_energy_J_per_m2": 0.94, "cleavage_energy_meV_per_A2": 117.1, "work_function_eV": 4.23, "tensile_surface_stress_averaged_over_directions_N_per_m": 0.7, "outer_atoms_move_out_from_slab_middle_A": {"Mg": 0.02}}, "ground_state": {"method": "r²SCAN", "program": "dft", "energy_above_hull_meV_per_atom": 11, "magnetic_order": "none"}, "run_times": {"this_property": ["The learned potential PET-OMat, first guess at the structure, which DFT may not use (4 atoms): 9 s on 4 vCPUs (AMD EPYC).", "The learned potential PET-OMat, screening and relaxations of candidate slabs, 3 runs (at most 112 atoms): from 39 s (1 face) to 73 s (12 faces) on 16 vCPUs (AMD EPYC), summing to 2.6 min.", "r²SCAN relaxation in a fixed cell (12 atoms, 144 k-points, cell with vacuum, 4 steps): 8 s on 16 vCPUs (Intel Xeon).", "r²SCAN single point, 2 runs: 18 s (12 atoms, 324 k-points, cell with vacuum) and 33 s (4 atoms, 3,564 k-points) on 4 vCPUs (Intel Xeon).", "r²SCAN relaxation in a fixed cell, 4 runs (cell with vacuum): from 22 s (24 atoms, 72 k-points, 5 steps) to 52 s (48 atoms, 36 k-points, 6 steps) on 16 vCPUs (AMD EPYC), summing to 2.3 min.", "r²SCAN single point, 5 runs: from 19 s (8 atoms, 2,250 k-points) to 57 s (48 atoms, 90 k-points, cell with vacuum) on 16 vCPUs (AMD EPYC), summing to 2.7 min.", "r²SCAN single point, 2 runs (4 atoms): 40 s (4,050 k-points) and 42 s (4,212 k-points) on 4 vCPUs (AMD EPYC).", "Together these used 2.2 vCPU-hours.", "These runs were for 5 cuts of its faces together."]}}